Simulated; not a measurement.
{"formula": "La2Ni4RhGe3", "space_group": "P-4m2", "property": "electric field gradients and quadrupole couplings", "method": {"name": "r²SCAN", "program": "our DFT code", "known_error": "In our tests on 74 crystals, 83 quadrupole couplings of various elements lay typically 10% from the measured ones, and within 25% four times in five, though small ones can be far off."}, "notes": ["The gradients are for atoms at rest. Vzz is the tensor's principal value of largest size. A coupling is the size of eQVzz/h, for the isotope's tabulated quadrupole moment Q (Stone, IAEA, INDC(NDS)-0833, 2021). A site's number counts its element's sites in the structure's order."], "caution": "Some of these results are doubtful; see the notes after them.", "values": {"sites": {"La": {"Vzz_1e21_V_per_m2": -1.56, "asymmetry": 0.79, "Vzz_axis": "at right angles to c", "isotope": "139La", "quadrupole_coupling_size_MHz": 7.78, "highest_NQR_line_MHz": 1.56}, "Ni1": {"Vzz_1e21_V_per_m2": -0.02}, "Ni2": {"Vzz_1e21_V_per_m2": 0.42, "asymmetry": 0.0, "isotope": "61Ni", "quadrupole_coupling_size_MHz": 1.64, "highest_NQR_line_MHz": 0.818}, "Ni3": {"Vzz_1e21_V_per_m2": -1.13, "asymmetry": 0.69, "isotope": "61Ni", "quadrupole_coupling_size_MHz": 4.42, "highest_NQR_line_MHz": 2.38}, "Rh": {"Vzz_1e21_V_per_m2": 1.31, "asymmetry": 0.0}, "Ge1": {"Vzz_1e21_V_per_m2": -4.97, "asymmetry": 0.0, "isotope": "73Ge", "quadrupole_coupling_size_MHz": 23.5, "highest_NQR_line_MHz": 3.92}, "Ge2": {"Vzz_1e21_V_per_m2": -0.48, "asymmetry": 0.25, "isotope": "73Ge", "quadrupole_coupling_size_MHz": 2.27, "highest_NQR_line_MHz": 0.376}}}, "structure": {"cell": {"a": 4.123, "c": 9.972}, "sites": [["La", "2g", 0, 0.5, 0.2534], ["Ni", "1a", 0, 0, 0], ["Ni", "1b", 0.5, 0.5, 0], ["Ni", "2g", 0, 0.5, 0.6364], ["Rh", "1c", 0.5, 0.5, 0.5], ["Ge", "1d", 0, 0, 0.5], ["Ge", "2g", 0, 0.5, 0.8786]], "relaxed_in": "r²SCAN", "starting_structure": "a calculated one from the Alexandria database"}, "ground_state": {"method": "r²SCAN", "program": "our DFT code", "energy_above_hull_meV_per_atom": 77, "magnetic_order": "none"}, "notes_on_the_results": {"notes": ["The gradient at Ni1, Ni2 and Ni3 is less sure than the known error says. In our repeats of gradients over 0.3 × 10²¹ V/m² that passed our other checks, our DFT code's and VASP's sizes differed by over a quarter at 17 of 48 sites of Ni and 12 of 44 of Ir, against 4% of all others.", "At Ni1, Ni2, Ni3, Rh, Ge1 and Ge2, a coarser mesh of k-points may change the gradient by up to a quarter, or by 0.04 × 10²¹ V/m² where it is small.", "At Ni1 the asymmetry comes out as 0.00, and 61Ni's coupling and highest NQR line as 0.097 and 0.049 MHz. Only Vzz is given as a value, and it shows only that the gradient is near zero, since in a metal so small a one may be mostly the k-mesh's noise."]}, "run_times": {"this_property": ["Our DFT code, r²SCAN single point with electric field gradients, 2 runs (10 atoms): 24 s (1,152 k-points) and 35 s (2,352 k-points) on 16 vCPUs (AMD EPYC)."]}}